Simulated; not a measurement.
{"formula": "MnPtCu2", "space_group": "P4/mmm", "property": "plasma frequency and Fermi velocity", "method": {"name": "r²SCAN", "program": "The DFT code and BoltzTraP2 26.3.1", "known_error": "In our tests on 28 metals, its plasma frequencies missed the measured ones by 13% in the median and were mostly too high, most of all in the magnets Fe and FeSn, at 1.7 and 2.6 times the measured."}, "notes": ["BoltzTraP2 interpolated the bands from 810 irreducible k-points. The sums over the Fermi surface are at 300 K, without spin–orbit coupling. The plasma frequency is Drude's, unscreened. All electrons are taken to have one mean free path λ, which isn't calculated. Correlations that make electrons heavier are left out.", "These are the figures of the magnetic order that is given, and can change much with that order.", "The remaining notes are on the crystal's structure and ground state.", "r²SCAN can give a metal moments that are too large, or that the real one lacks, and can choose the wrong order."], "caution": "The crystal's structure or ground state is in some doubt; see the notes after the results.", "structure": {"cell": {"a": 3.759, "c": 3.756}, "sites": [["Mn", "1a", 0, 0, 0], ["Pt", "1c", 0.5, 0.5, 0], ["Cu", "2e", 0, 0.5, 0.5]], "relaxed_in": "r²SCAN", "starting_structure": "a calculated one from the Alexandria database"}, "values": {"plasma_frequency_eV": 5.62, "rms_fermi_velocity_1e5_m_per_s": 8.76, "resistivity_times_mean_free_path_1e-16_ohm_m2": 14.6, "lowest_plasma_frequency_eV": 5.54, "highest_plasma_frequency_eV": 5.66, "resistivity_times_mean_free_path_along_best_axis_1e-16_ohm_m2": 13.6, "resistivity_times_mean_free_path_along_worst_axis_1e-16_ohm_m2": 16.9, "spin_polarisation_of_current_percent": 44}, "ground_state": {"method": "r²SCAN", "program": "dft", "energy_above_hull_meV_per_atom": 59, "magnetic_order": "ferromagnetic", "kind_of_order_is_decided_in_this_method": false}, "notes_on_the_results": {"notes": ["The plasma frequency is 5.66 eV in the ab plane and 5.54 along c, with a root mean square of 5.62.", "The resistivity times λ is 13.6 × 10⁻¹⁶ Ω m² in the ab plane and 16.9 along c, with a harmonic mean of 14.6.", "The mean plasma frequency is 4.76 eV for the majority spin and 2.98 eV for the minority spin, which add in squares. In these sums the two spins have 0.10 and 0.11 states per eV and atom, with root-mean-square velocities of 10.9 and 6.35 × 10⁵ m/s. With one relaxation time, the current's spin polarisation is 44%, in favour of the majority spin.", "The remaining notes are on the crystal's structure and ground state.", "The magnetic order is undecided, since the lowest states are too close to rank with confidence."]}, "run_times": {"this_property": ["r²SCAN single point with band energies, 5 runs (4 atoms, 4,000 k-points, spin-polarised): from 7 s (bands at 320 k-points) to 23 s (bands at 810 k-points) on 16 vCPUs, summing to 69 s.", "BoltzTraP2, band interpolation and Boltzmann transport, 3 runs (4 atoms, 6 bands): from 13 s (356 irreducible k-points) to 17 s (810 irreducible k-points) on 4 vCPUs (AMD EPYC), summing to 45 s.", "Together these used 21 vCPU-minutes."]}}